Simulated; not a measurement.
{"formula": "Si", "crystal": "Si", "space_group": "Fd-3m", "property": "how much a point defect lowers the lattice thermal conductivity", "of": {"defect": "Ir on Si's site", "site": "8a (0.125, 0.125, 0.125)", "charge": 1, "unpaired_electrons": 0, "guest's_distance_from_that_site_in_r²SCAN_Å": 0.0, "masses_amu": {"Ir": 192.2, "Si": 28.1}, "1e20_per_cm3_as_percent_of_the_atoms": 0.2}, "series": ["Defects on Si's site in Si, at a charge of +1, as scatterers of heat", "Ir on Si's site in Si, at each charge, as a scatterer of heat", "Ir on Si's site in different crystals, at a charge of +1, as a scatterer of heat"], "method": {"programs": "VASP 6.6.1 for the forces, phono3py 4.13 for three-phonon scattering and the Boltzmann equation, FourPhonon 1.3 for four-phonon scattering, and our own scripts for the sum over the three lowest branches, isotope scattering (by Tamura's formula), relaxations, force constants and T-matrix", "steps": ["The defect's spin and starting structure were taken from a separate search of ours in VASP, among several structures. By that search's energies in r²SCAN, set against HSE06's band edges, this is its stable charge for Fermi levels from 0 to 0.63 eV above the valence-band top, in a gap of 1.14 eV.", "It was relaxed in r²SCAN in supercells of 64 and 216 sites, and from r²SCAN's structure in HSE06 and in PBEsol in 64, each at that method's own lattice constants, in a uniform background charge. Since one k-point can distort a defect in the small supercell, r²SCAN relaxed it there with 4 symmetric ones, and the force that one alone then leaves was taken out of the other two methods' relaxations. Its distances and stretching constants are given for the large supercell in r²SCAN, and for the small one in the other two.", "In each of those, force constants were calculated for the guest and its first neighbours, and for any far-moved or spin-bearing atoms and their neighbours, by moves of ±0.02 Å, with symmetry used for equivalent atoms. In r²SCAN's small supercell that was done for the nearest 17 atoms, out to about the second neighbours, and every method takes the outer ones' part from there. HSE06 and PBEsol take the change from the small supercell to the large one from r²SCAN. Further out, to about 11 Å, the change in the force constants comes from the defect's strain and the pure crystal's third-order constants.", "Each phonon's rate of scattering is the T-matrix's, which holds to all orders for one defect in an endless crystal (after Mingo and others, 2010). It's averaged over the defect's orientations, multiplied by the concentration, and added to the phonon's other rates. A rate that is given for a frequency is a weighted mean over the phonons within about 12% of it, each scaled to it as the fourth power (or within about 20% and as the square, for the pure crystal's). So near a sharp resonance it can be far from the rate at that very frequency. Mass and bonds interfere, so their separate parts don't add up to the whole. A resonance here is a frequency at which one scattering channel's phase shift rises through an odd multiple of π/2, where that channel scatters as strongly as it can. It may be sharp or very broad, and is counted only if the shift goes on by at least 0.1π before it falls back. The shifts are found with the crystal's spectrum smoothed over about 0.2% of its highest frequency, so a resonance that needs a sharper feature of that spectrum, such as a flat band's edge, isn't counted. In 200 tests on coarser grids of frequencies and wavevectors, 96% gave the same result within 3%. In the others the lowest resonance moved by up to 60%, or was found on only one grid.", "The pure crystal was relaxed in each method, at 0 K and with no thermal expansion. HSE06's was relaxed in r²SCAN with the hybrid's change in the forces and stress added, as found in a supercell of 64 atoms.", "Its harmonic force constants come from moving each atom by ±0.02 Å, in r²SCAN in a supercell of 216 atoms. HSE06's and PBEsol's are those, plus the method's own difference from r²SCAN in 64 atoms. Each supercell has one k-point, away from Γ, and a cutoff of 420 eV.", "Its third- and fourth-order constants were fitted to the forces in small, randomly shaken supercells, in r²SCAN and in PBEsol. HSE06 has no fit of its own. It takes r²SCAN's, with the third order multiplied by 1.02, the ratio of the two methods' cubic forces in one shaken supercell.", "The conductivity is the lattice's alone, with three-phonon, four-phonon and natural isotope scattering, and is a mean over directions unless one is named. Relaxation times were summed over a mesh of 29,791 wavevectors, except in the three lowest branches, which our own script summed over 6,000 distinct ones that crowd towards Γ. There the three- and four-phonon rates are interpolated, with the three-phonon ones near Γ calculated on meshes two and four times as fine. For longer waves than were calculated, both are taken to fall as the square of the frequency. What the full solution of the Boltzmann equation adds to the relaxation times' result was taken from a mesh of 9,261 wavevectors, and the tunnelling between branches was added."], "known_error": "This method missed our pass mark against measurements at 300 K. For 11 impurities that give few free carriers, r²SCAN's added thermal resistivity is typically off by a factor of 1.6, either way, where the mark was 1.5. The worst three are off by 2.5 to 3, and the conductivity itself typically by 22%. Of 21 pairs of their samples that differ clearly, 15 are in the right order. A twelfth impurity gave no result. It's much worse for dopants that give free carriers. For five in Si, 3C-SiC and GaN, the measured added resistivity is typically four times r²SCAN's, and can be far more, probably because the carriers' own scattering is left out. So these values aren't those of a crystal with that many free carriers. The change in the force constants is cut off beyond the nearest atoms, in every method alike. Against r²SCAN's own forces for a frozen sound wave, on ten dopants, that put the bonds' part of the scattering off by about 10% in the middle of the acoustic band, and by a typical factor of 1.5 (2.7 at worst) at the lowest frequencies tested, either way. Against published calculations of 12 defects, r²SCAN's added resistivity is within 40% for nine. For three shallow dopants it's about two to four times smaller than theirs, which we haven't explained."}, "results": {"r²SCAN": {"mean_conductivity_at_300_K_without_free_carriers_W_per_m_K": {"pure": 159, "1e17 per cm³": 157, "1e18 per cm³": 147, "1e19 per cm³": 115, "1e20 per cm³": 54.2, "1e21 per cm³": 14.0}, "defects_per_cm3_that_lower_it_by": {"a tenth": 1.6e+18, "half": 4.1e+19}, "with_1e20_defects_per_cm3": {"fall_at_300_K_percent": 66, "added_thermal_resistivity_at_300_K_m_K_per_kW": 12, "conductivity_at_300_K_with_part_of_the_scattering_W_per_m_K": {"the change of mass alone": 55.7, "the change of the bonds alone": 128}, "other_conductivities_W_per_m_K": {"at 200 K": {"pure": 285, "with_defects": 69.5}, "at 400 K": {"pure": 110, "with_defects": 45.4}, "at 600 K": {"pure": 67.1, "with_defects": 34.1}, "with boundaries that limit free paths to 20 nm, at 300 K": {"pure": 17.9, "with_defects": 13.3}, "with boundaries that limit free paths to 100 nm, at 300 K": {"pure": 46.2, "with_defects": 24.8}, "with boundaries that limit free paths to 1000 nm, at 300 K": {"pure": 95.0, "with_defects": 35.0}}, "below_which_half_of_the_heat_is_carried_by_relaxation_times_at_300_K": {"frequency_THz": {"pure": 3.1}, "free_path_nm": {"pure": 370}}, "mean_scattering_rates_of_phonons_at_300_K_per_ns": {"1 THz": {"by_the_defects": 1.3, "by_their_mass_alone": 1.2, "by_their_bonds_alone": 0.031, "in_the_pure_crystal": 0.95}, "1.5 THz": {"by_the_defects": 12, "by_their_mass_alone": 11, "by_their_bonds_alone": 0.15, "in_the_pure_crystal": 2.5}, "2 THz": {"by_the_defects": 150, "by_their_mass_alone": 120, "by_their_bonds_alone": 0.44, "in_the_pure_crystal": 5.5}, "3 THz": {"by_the_defects": 130, "by_their_mass_alone": 160, "by_their_bonds_alone": 2.7, "in_the_pure_crystal": 14}, "4 THz": {"by_the_defects": 82, "by_their_mass_alone": 77, "by_their_bonds_alone": 18, "in_the_pure_crystal": 41}, "6 THz": {"by_the_defects": 90, "by_their_mass_alone": 74, "by_their_bonds_alone": 53, "in_the_pure_crystal": 53}}}, "lowest_resonance": {"frequency_THz": 2.4}, "the_guest's_neighbours": [{"to": "4 Si", "distance_Å": 2.33, "stretching_constant_eV_per_Å2": 10.1}], "Si's_neighbours_in_the_pure_crystal": [{"to": "4 Si", "distance_Å": 2.36, "stretching_constant_eV_per_Å2": 7.8}], "principal_stiffnesses_against_moving_that_atom_alone_eV_per_Å2": {"Ir": [18.2, 18.2, 18.2], "Si in the pure crystal": [13.8, 13.8, 13.8]}}, "HSE06": {"mean_conductivity_at_300_K_without_free_carriers_W_per_m_K": {"pure": 167, "1e17 per cm³": 166, "1e18 per cm³": 155, "1e19 per cm³": 120, "1e20 per cm³": 56.3, "1e21 per cm³": 14.6}, "defects_per_cm3_that_lower_it_by": {"a tenth": 1.5e+18, "half": 3.9e+19}, "with_1e20_defects_per_cm3": {"fall_at_300_K_percent": 66, "added_thermal_resistivity_at_300_K_m_K_per_kW": 12, "conductivity_at_300_K_with_part_of_the_scattering_W_per_m_K": {"the change of mass alone": 57.6, "the change of the bonds alone": 136}, "other_conductivities_W_per_m_K": {"at 200 K": {"pure": 302, "with_defects": 72.2}, "at 400 K": {"pure": 116, "with_defects": 47.1}, "at 600 K": {"pure": 70.9, "with_defects": 35.6}, "with boundaries that limit free paths to 20 nm, at 300 K": {"pure": 18.1, "with_defects": 13.5}, "with boundaries that limit free paths to 100 nm, at 300 K": {"pure": 46.6, "with_defects": 25.2}, "with boundaries that limit free paths to 1000 nm, at 300 K": {"pure": 97.0, "with_defects": 35.7}}, "below_which_half_of_the_heat_is_carried_by_relaxation_times_at_300_K": {"frequency_THz": {"pure": 3.0}, "free_path_nm": {"pure": 440}}, "mean_scattering_rates_of_phonons_at_300_K_per_ns": {"1 THz": {"by_the_defects": 1.3, "by_their_mass_alone": 1.2, "by_their_bonds_alone": 0.026, "in_the_pure_crystal": 0.88}, "1.5 THz": {"by_the_defects": 12, "by_their_mass_alone": 11, "by_their_bonds_alone": 0.12, "in_the_pure_crystal": 2.3}, "2 THz": {"by_the_defects": 180, "by_their_mass_alone": 120, "by_their_bonds_alone": 0.37, "in_the_pure_crystal": 5.0}, "3 THz": {"by_the_defects": 110, "by_their_mass_alone": 160, "by_their_bonds_alone": 2.5, "in_the_pure_crystal": 13}, "4 THz": {"by_the_defects": 81, "by_their_mass_alone": 76, "by_their_bonds_alone": 23, "in_the_pure_crystal": 39}, "6 THz": {"by_the_defects": 90, "by_their_mass_alone": 73, "by_their_bonds_alone": 56, "in_the_pure_crystal": 56}}}, "lowest_resonance": {"frequency_THz": 2.3}, "the_guest's_neighbours": [{"to": "4 Si", "distance_Å": 2.33, "stretching_constant_eV_per_Å2": 9.9}], "Si's_neighbours_in_the_pure_crystal": [{"to": "4 Si", "distance_Å": 2.35, "stretching_constant_eV_per_Å2": 8.1}], "principal_stiffnesses_against_moving_that_atom_alone_eV_per_Å2": {"Ir": [18.0, 18.0, 18.0], "Si in the pure crystal": [14.3, 14.3, 14.3]}}, "PBEsol": {"mean_conductivity_at_300_K_without_free_carriers_W_per_m_K": {"pure": 127, "1e17 per cm³": 126, "1e18 per cm³": 118, "1e19 per cm³": 92.2, "1e20 per cm³": 46.1, "1e21 per cm³": 12.7}, "defects_per_cm3_that_lower_it_by": {"a tenth": 1.5e+18, "half": 4.4e+19}, "with_1e20_defects_per_cm3": {"fall_at_300_K_percent": 64, "added_thermal_resistivity_at_300_K_m_K_per_kW": 14, "conductivity_at_300_K_with_part_of_the_scattering_W_per_m_K": {"the change of mass alone": 47.9, "the change of the bonds alone": 103}, "other_conductivities_W_per_m_K": {"at 200 K": {"pure": 231, "with_defects": 60.6}, "at 400 K": {"pure": 87.3, "with_defects": 37.8}, "at 600 K": {"pure": 52.9, "with_defects": 27.9}, "with boundaries that limit free paths to 20 nm, at 300 K": {"pure": 15.3, "with_defects": 11.6}, "with boundaries that limit free paths to 100 nm, at 300 K": {"pure": 36.2, "with_defects": 20.7}, "with boundaries that limit free paths to 1000 nm, at 300 K": {"pure": 73.1, "with_defects": 29.2}}, "below_which_half_of_the_heat_is_carried_by_relaxation_times_at_300_K": {"frequency_THz": {"pure": 2.6}, "free_path_nm": {"pure": 540}}, "mean_scattering_rates_of_phonons_at_300_K_per_ns": {"1 THz": {"by_the_defects": 1.7, "by_their_mass_alone": 1.6, "by_their_bonds_alone": 0.061, "in_the_pure_crystal": 1.1}, "1.5 THz": {"by_the_defects": 19, "by_their_mass_alone": 18, "by_their_bonds_alone": 0.3, "in_the_pure_crystal": 2.8}, "2 THz": {"by_the_defects": 430, "by_their_mass_alone": 330, "by_their_bonds_alone": 0.94, "in_the_pure_crystal": 6.3}, "3 THz": {"by_the_defects": 70, "by_their_mass_alone": 76, "by_their_bonds_alone": 9.8, "in_the_pure_crystal": 21}, "4 THz": {"by_the_defects": 71, "by_their_mass_alone": 50, "by_their_bonds_alone": 44, "in_the_pure_crystal": 66}, "6 THz": {"by_the_defects": 83, "by_their_mass_alone": 59, "by_their_bonds_alone": 66, "in_the_pure_crystal": 84}}}, "lowest_resonance": {"frequency_THz": 2.2}, "the_guest's_neighbours": [{"to": "4 Si", "distance_Å": 2.32, "stretching_constant_eV_per_Å2": 10.3}], "Si's_neighbours_in_the_pure_crystal": [{"to": "4 Si", "distance_Å": 2.35, "stretching_constant_eV_per_Å2": 7.7}], "principal_stiffnesses_against_moving_that_atom_alone_eV_per_Å2": {"Ir": [18.0, 18.0, 18.0], "Si in the pure crystal": [13.1, 13.1, 13.1]}}}, "agreement": "At 300 K, 1e20 of these defects per cm³ lower the mean conductivity by 66% in r²SCAN, 66% in HSE06 and 64% in PBEsol. So the methods agree closely on the added resistivity, whose largest value is 1.17 times the smallest. Beside that of the Si that it replaces, the guest's mean stiffness is 32% higher in r²SCAN, 26% higher in HSE06 and 37% higher in PBEsol. In every method the change of mass alone scatters more than that of the bonds. The lowest resonance is at 2.4 THz in r²SCAN, 2.3 THz in HSE06 and 2.2 THz in PBEsol.", "structure": {"host": {"cell_in_Å": {"r²SCAN": {"a": 5.44}, "HSE06": {"a": 5.432}, "PBEsol": {"a": 5.436}}, "sites_in_r²SCAN": [["Si", "8a", 0.125, 0.125, 0.125]], "origin_choice": 2, "starting_structure": "a measured one from the Crystallography Open Database"}, "the_guest's_place_in_r²SCAN_as_fractions_of_the_cell": [0.125, 0.125, 0.125], "nearby_atoms_in_r²SCAN_in_Å_from_the_guest_with_x_along_a_and_y_in_the_plane_of_a_and_b": [["Ir", 0.0, 0.0, 0.0], ["Si", 1.34, -1.34, 1.34], ["Si", 1.34, 1.34, -1.34], ["Si", -1.34, 1.34, 1.34], ["Si", -1.34, -1.34, -1.34], ["Si", 0.02, 2.72, 2.72], ["Si", 0.02, -2.72, -2.72], ["Si", -2.72, -2.72, 0.02], ["Si", -2.72, -0.02, 2.72], ["Si", 2.72, 2.72, 0.02], ["Si", 2.72, -0.02, -2.72], ["Si", -0.02, 2.72, -2.72], ["Si", -2.72, 0.02, -2.72], ["Si", -2.72, 2.72, -0.02], ["Si", -0.02, -2.72, 2.72], ["Si", 2.72, -2.72, -0.02], ["Si", 2.72, 0.02, 2.72]]}, "notes": {"on all the methods": ["These values are for this defect alone, spread at random, with no clusters or precipitates. The higher concentrations may be far more than the crystal can dissolve.", "A charged defect comes with free carriers or with other defects that balance its charge, and their own scattering is left out, as is any heat that carriers conduct. For a shallow dopant, the free carriers can scatter more than the dopant does.", "Spin–orbit coupling is left out.", "In r²SCAN, the added resistivity at 1e20 per cm³ changes by 2.4% without the finest mesh of wavevectors, by relaxation times, and by under 0.1% if the second neighbours' own force constants come from the strain alone.", "In the small supercell, one k-point leaves a force of up to 0.19 eV/Å in r²SCAN on the structure that was relaxed with several. So the defect feels its periodic images strongly there, and the other methods' differences from r²SCAN are less sure.", "The pure crystal's own force constants and scattering rates were calculated once beforehand, in 83 core-hours, which the runs below leave out.", "VASP prints its BRMIX warning once in a charged cell's first, rough run, since that starts from neutral atoms' density. That one is harmless."], "on r²SCAN": ["Left free, it lost some of the symmetry of r²SCAN's structure in the small supercell, but gained only 3 meV by that. The single k-point lacks that symmetry too and is the likely cause, so it was relaxed again with the symmetry held, and that is the structure used."]}, "run_times": ["r²SCAN relaxation in VASP, 3 runs (64 to 216 atoms): 230 to 1,003 s each on 32 vCPUs (AMD EPYC, Intel Xeon).", "r²SCAN relaxation in VASP (64 atoms): 43 s on 16 vCPUs (AMD EPYC).", "r²SCAN force constants in VASP (64 atoms): 407 s on 16 vCPUs (AMD EPYC).", "the change in the force constants, and the supercell's stability, 4 runs: 2 s each on 4 vCPUs (AMD EPYC).", "r²SCAN force constants in VASP, 2 runs (216 atoms): 1,143 to 1,373 s each on 32 vCPUs (AMD EPYC).", "the change in the force constants, matched between the supercells, 3 runs: 2 s each on 4 vCPUs (AMD EPYC, Intel Xeon).", "the T-matrix, and the Boltzmann equation in phono3py, 3 runs: 288 to 400 s each on 16 vCPUs (AMD EPYC, Intel Xeon).", "the scattering's phase shifts, for any resonances, 3 runs: 60 to 62 s each on 16 vCPUs (AMD EPYC).", "HSE06 relaxation in VASP (64 atoms): 166 s on 16 vCPUs (Intel Xeon).", "HSE06 force constants in VASP (64 atoms): 864 s on 16 vCPUs (AMD EPYC).", "PBEsol relaxation in VASP (64 atoms): 70 s on 16 vCPUs (AMD EPYC).", "PBEsol force constants in VASP (64 atoms): 121 s on 16 vCPUs (AMD EPYC)."]}